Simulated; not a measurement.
{"formula": "WNi2Ir", "space_group": "Pmmn", "property": "plasma frequency and Fermi velocity", "method": {"name": "r²SCAN", "program": "The DFT code and BoltzTraP2 26.3.1", "known_error": "In our tests on 28 metals, its plasma frequencies missed the measured ones by 13% in the median and were mostly too high, most of all in the magnets Fe and FeSn, at 1.7 and 2.6 times the measured."}, "notes": ["BoltzTraP2 interpolated the bands from 2277 irreducible k-points. The sums over the Fermi surface are at 300 K, without spin–orbit coupling. The plasma frequency is Drude's, unscreened. All electrons are taken to have one mean free path λ, which isn't calculated. Correlations that make electrons heavier are left out."], "structure": {"origin_choice": 2, "cell": {"a": 4.269, "b": 5.22, "c": 4.545}, "sites": [["W", "2a", 0.25, 0.25, 0.1621], ["Ni", "4e", 0.25, 0.501, 0.6522], ["Ir", "2b", 0.25, 0.75, 0.1662]], "relaxed_in": "r²SCAN", "starting_structure": "a calculated one, made by putting other elements into a structure from the Materials Project or the Crystallography Open Database and relaxing it with the learned potential PET-OMat"}, "values": {"plasma_frequency_eV": 3.77, "rms_fermi_velocity_1e5_m_per_s": 3.08, "resistivity_times_mean_free_path_1e-16_ohm_m2": 12.0, "lowest_plasma_frequency_eV": 2.85, "highest_plasma_frequency_eV": 4.56, "resistivity_times_mean_free_path_along_best_axis_1e-16_ohm_m2": 9.09, "resistivity_times_mean_free_path_along_worst_axis_1e-16_ohm_m2": 19.9}, "ground_state": {"method": "r²SCAN", "program": "dft", "energy_above_hull_meV_per_atom": 66, "magnetic_order": "none"}, "notes_on_the_results": {"notes": ["The plasma frequency is 4.56 eV along b, 3.70 along a and 2.85 along c, with a root mean square of 3.77. On their own k-mesh, these sums have 0.73 states per eV and atom at the Fermi level.", "The resistivity times λ is 9.09 × 10⁻¹⁶ Ω m² along b, 11.3 along a and 19.9 along c, with a harmonic mean of 12.0.", "The remaining notes are on the crystal's structure and ground state.", "The crystal lies 66 meV per atom above another structure of this formula, one from our own calculations in space group Pmn2_1."]}, "run_times": {"this_property": ["r²SCAN single point with band energies (8 atoms, 448 k-points, bands at 140 k-points): 37 s on 4 vCPUs (Intel Xeon).", "r²SCAN single point with band energies, 7 runs (8 atoms, 448 k-points): from 9 s (bands at 320 k-points) to 25 s (bands at 840 k-points) on 16 vCPUs, summing to 1.9 min.", "BoltzTraP2, band interpolation and Boltzmann transport, 4 runs (8 atoms, 6 bands): from 4 s (140 irreducible k-points) to 31 s (2,277 irreducible k-points) on 4 vCPUs (AMD EPYC), summing to 47 s.", "Together these used 37 vCPU-minutes."]}}